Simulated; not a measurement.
{"film": "amorphous As₂Se₃", "guest": "Cr", "charge": "0", "method": "Plane-wave PAW DFT in our DFT code, at Γ, in fixed periodic cells with one added atom of the guest. Many starts were proposed by a learned potential, and r²SCAN found every structure here, with a cutoff of 330 eV, coarse grids and a held total spin. Energies are single points at those structures, with a free spin and the program's search for lower electronic states, in r²SCAN, r²SCAN+rVV10 and PBEsol at 570 eV, and in HSE06 and DD-PBE0 at 510 eV. (The cutoffs are smooth, and the program's warnings quote their upper ends, 10% higher.) Another method may prefer another site, spin or path than r²SCAN's. DD-PBE0 is PBE0 with 1/ε∞ of exact exchange, here 0.13. A full shell with a wide gap was tested for a magnetic state only in r²SCAN. There is no spin–orbit coupling, and no thermal or zero-point term. A cell's highest filled and lowest empty Kohn–Sham levels are given where they lie at the guest, shifted for its images, which can put them outside the gap.", "cells": "The film is modelled by 6 periodic cells, with no surface, which were chosen from 10 for a low energy and a wide gap. First a learned NEP potential quenched them from the melt at a median rate of about 0.5 K/ps under 0.3 GPa, and the learned PET-MAD-S 1.6 annealed those. r²SCAN, in an earlier build of our DFT code, then aged each by keeping whichever of over 100 local disturbances lowered it, and r²SCAN+rVV10 relaxed it to zero stress. This record uses 2 of them.", "check_against_measurements": "This film and charge haven't been checked. In the method's main check, which it missed, singly charged ions' barriers in SiO₂ and As₂Se₃ were about a quarter too low. Six looser comparisons were from 56% too low to 31% too high, and four disputed or doubtful measurements were missed by factors of 2 to 9.", "known_errors": "Cells' barriers scatter by a median 21% of their mean. A missed chain leaves a barrier too high, and a missed site too low. Searched twice as hard from another seed, 11 barriers under 2.8 eV moved by a mean of 7% (37% at worst). Higher ones are usually too high: 11 moved by a mean of 12% (39% at worst), mostly downwards. The RPA, at r²SCAN's structures, differed from 113 full shells' barriers by a mean of 4%, and VASP's r²SCAN from 14 barriers by 1%. In cells four times as large, 9 barriers at charge +1 moved by a mean of 1.4%, and 3 other saddles weren't found again. Real films have rarer and deeper traps, and other defects, than a few small cells do.", "film_alone": {"atoms_in_a_cell": {"As": 42, "Se": 63}, "density_g_per_cm3": 4.47, "r²SCAN_permittivity_at_Γ_as_a_median_of_three_cells": {"static": 10.57, "optical": 7.47}, "gap_at_Γ_eV": {"r²SCAN": 1.52, "r²SCAN+rVV10": 1.5, "PBEsol": 1.23, "HSE06": 2.0, "DD-PBE0": 2.0}, "flaws_summed_over_these_cells": {"As with 4 bonds": 1, "Se with 3 bonds": 2, "Se with 1 bonds": 1}}, "definitions": "A cell's barrier is the highest top on the lowest chain of hops found that takes the guest from its lowest site to a site at least 10 Å away, and counts from the lowest site. The search, in r²SCAN, pulled the guest from the low sites in many directions, ran elastic bands between some of them, converged the saddles that mattered, and relaxed to both sides of each. The other methods were run only at the first site and r²SCAN's one or two highest tops, so they can miss their own highest. It's that atom's own barrier, with no field and no other defect. The charge is the whole cell's, and the barrier has no correction for its images. The film's strain energy is that of its atoms as they stand, with the guest taken away, over the untouched film. Its lasting change compares the last site with the first, each emptied and relaxed. Two of the film's atoms count as bonded up to 0.33 Å over their covalent radii's sum, unless both are Si, Ge, B or P and they share two or more N, O or C neighbours. A bond is listed as broken or made only if their distance also changes by over 0.5 Å, and a metal's contacts with metals, Si or Ge aren't listed.", "this_charge's_mean_energy_over_the_stablest_at_mid-gap_eV": {"r²SCAN": 0.0, "HSE06": 0.0}, "methods_spread_percent_of_r²SCAN's": 16, "methods_agree_on_the_cells'_order": true, "rates": {"about": "log₁₀ of the rate a second of such a move, from each method's mean barrier, with an assumed prefactor of 10¹³ a second, no field, and the film and the charge unchanged. An error of 0.2 eV is 1.5 powers of ten at 400 °C.", "100 °C": {"r²SCAN": -12.8, "r²SCAN+rVV10": -12.7, "PBEsol": -10.2, "HSE06": -14.3, "DD-PBE0": -12.5, "r²SCAN's_slowest_and_fastest_cells": [-15.6, -10.0]}, "400 °C": {"r²SCAN": -1.3, "r²SCAN+rVV10": -1.2, "PBEsol": 0.1, "HSE06": -2.1, "DD-PBE0": -1.2, "r²SCAN's_slowest_and_fastest_cells": [-2.9, 0.2]}}, "by_cell": {"cell 1": {"search": "7 paths that a learned potential proposed, 183 pulls (43 of them drawing together atoms of the film that had lost a bond) and 15 bands met 174 sites and 38 converged saddles, in 13,799 force calls, of which the last 4,357 gained little or nothing.", "barrier_eV": {"r²SCAN": 1.7, "r²SCAN+rVV10": 1.68, "PBEsol": 1.4, "HSE06": 1.67, "DD-PBE0": 1.61}, "r²SCAN": {"lowest_site": {"film's_bonds_changed": {"broken": {"As–Se": 5}, "made": {"As–As": 1, "As–Se": 1}}, "neighbours_Å": "Se 2.47, Se 2.49, Se 2.53, Se 2.59, As 2.65, As 2.68", "guest's_Bader_charge_e": 1.16, "cell's_moment_μB": 4.0, "guest's_Hirshfeld_moment_μB": 3.13, "film's_strain_energy_eV": 2.5}, "highest_top": {"distance_from_the_lowest_site_Å": 3.3, "film's_bonds_changed_since_then": {"broken": {"As–As": 1, "As–Se": 2}, "made": {"As–Se": 4}}, "neighbours_Å": "Se 2.53, Se 2.59, Se 2.59, Se 2.67, Se 2.67, As 3.10, As 3.14", "guest's_Bader_charge_e": 1.03, "cell's_moment_μB": 4.0, "guest's_Hirshfeld_moment_μB": 3.77, "film's_strain_energy_eV": 1.52}, "hops": [{"top_eV": 1.23, "neighbours_at_the_top_Å": "Se 2.44, Se 2.49, Se 2.50, As 2.61, Se 2.73, As 2.81", "next_site_eV": 0.37, "neighbours_there_Å": "Se 2.47, Se 2.51, As 2.53, Se 2.54, As 2.58, Se 2.61", "guest_moves_Å": 0.4, "film's_largest_move_Å": 2.9, "lesser_sites_passed": 3}, {"top_eV": 1.7, "neighbours_at_the_top_Å": "Se 2.52, Se 2.55, Se 2.57, Se 2.63, As 2.81", "next_site_eV": 0.67, "neighbours_there_Å": "Se 2.46, Se 2.55, Se 2.59, Se 2.63, Se 2.75", "guest_moves_Å": 4.5, "film's_largest_move_Å": 1.4, "lesser_sites_passed": 2}, {"top_eV": 1.56, "top_is": "the highest point of a pull or a band, as no saddle converged", "neighbours_at_the_top_Å": "Se 2.43, As 2.54, Se 2.55, Se 2.55, Se 2.63, Se 2.88", "next_site_eV": 0.78, "neighbours_there_Å": "Se 2.56, Se 2.56, Se 2.58, Se 2.61, Se 2.62", "guest_moves_Å": 1.4, "film's_largest_move_Å": 1.2, "lesser_sites_passed": 3}, {"top_eV": 1.46, "top_is": "the highest point of a pull or a band, as no saddle converged", "neighbours_at_the_top_Å": "Se 2.52, Se 2.58, Se 2.58, Se 2.66, Se 2.70, As 2.81, As 3.05", "next_site_eV": 0.99, "neighbours_there_Å": "Se 2.47, As 2.54, Se 2.60, Se 2.61, Se 2.61, Se 2.66", "guest_moves_Å": 0.4, "film's_largest_move_Å": 1.6}, {"top_eV": 1.7, "top_is": "the highest point of a pull or a band, as no saddle converged", "neighbours_at_the_top_Å": "Se 2.53, Se 2.59, Se 2.59, Se 2.67, Se 2.67, As 3.10, As 3.14", "next_site_eV": 0.7, "neighbours_there_Å": "Se 2.48, Se 2.55, Se 2.57, Se 2.66, As 2.73, Se 2.74", "guest_moves_Å": 5.3, "film's_largest_move_Å": 1.2, "lesser_sites_passed": 5}, {"top_eV": 1.69, "neighbours_at_the_top_Å": "Se 2.42, Se 2.54, Se 2.57, Se 2.83", "next_site_eV": 0.21, "neighbours_there_Å": "Se 2.47, Se 2.51, Se 2.60, Se 2.62, Se 2.83", "guest_moves_Å": 4.8, "film's_largest_move_Å": 1.4, "lesser_sites_passed": 7}], "film's_bonds_changed_at_the_end": {"broken": {"As–As": 1, "As–Se": 1, "Se–Se": 1}, "made": {"As–Se": 4}}, "lasting_change_in_the_film_eV": -1.45}}}, "doubts": ["Some of these results are doubtful; see the notes after them."], "notes_on_the_results": {"doubts": ["At the highest top in cell 1, in PBEsol, an electron lies in the film, away from the guest.", "At the highest top in cell 1, the program questions the state or energy in HSE06 and DD-PBE0 (gap_may_close).", "The highest top in cell 1 is the highest point of a pull or a band, as no saddle converged, so it's rough.", "At the lowest site in cell 1, the guest binds to or undoes a flaw of the cell's own (Se with 3 bonds), which may hold some of the charge, and may be rarer in a real film.", "In the single step over the highest top in cell 1, one of the film's atoms moves 1.4 Å, and the guest only 0.4 Å. That may be what frees the guest, or a lower chain may avoid it.", "At the lowest site in cell 2, in r²SCAN, r²SCAN+rVV10, PBEsol, HSE06 and DD-PBE0, much of the spin lies in the film, away from the guest.", "At the highest top in cell 2, the state in r²SCAN, r²SCAN+rVV10, PBEsol, HSE06 and DD-PBE0 has a moment of about 4 μB, but the structure was found with 2.", "At the lowest site in cell 2, the guest binds to or undoes a flaw of the cell's own (Se with 1 bonds, Se with 3 bonds), which may hold some of the charge, and may be rarer in a real film."]}, "run_times": ["further relaxations at one charge, in r²SCAN at the searches' cutoff, in our DFT code, 2 runs (106 atoms): 241 to 379 s each on one H100.", "a stretch of the search for hops, in r²SCAN at the searches' cutoff, in our DFT code, 4 runs (106 atoms): 739 to 2,117 s each on one H100.", "searches for saddles and their ends with a learned potential, and not DFT, 4 runs (106 atoms): 198 to 389 s each on one shared H100.", "saddles from proposed paths, in r²SCAN at the searches' cutoff, in our DFT code, 2 runs (106 atoms): 536 to 570 s each on one H100.", "single points in r²SCAN, with the search for lower states, in our DFT code, 8 runs (105 to 106 atoms): 568 to 5,107 s each on 8 vCPUs (AMD EPYC 9755).", "single points in r²SCAN, then r²SCAN+rVV10, then PBEsol, with the search for lower states, in our DFT code, 6 runs (106 atoms): 977 to 1,317 s each on 8 vCPUs (AMD EPYC 9755).", "single points in HSE06, then DD-PBE0, with the search for lower states, in our DFT code, 6 runs (106 atoms): 52 to 72 s each on one H100.", "relaxations of the film with the guest taken out, in r²SCAN at the searches' cutoff, in our DFT code, 2 runs (105 atoms): 512 to 1,800 s each on 4 vCPUs (AMD EPYC 9755)."]}